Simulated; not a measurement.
{"formula": "HfTiSi", "space_group": "P4/nmm", "property": "relaxed structure and formation energy", "method": {"name": "r²SCAN", "program": "dft", "known_error": "On alloys and other crystals with few anions or none in our tests, it missed measured formation enthalpies by 0.05 eV per atom and volumes by 1.5% on average. Its competing phases and elements may have used any of our builds. Put on one zero, their energies agreed within 0.13 meV per atom in nine of ten, but about one magnetic run in fifty ended in another state."}, "notes": ["A learned potential took the relaxation's first steps, and DFT finished it. No distortion of lower symmetry was looked for, except any that an order of spins or orbitals brings, so the crystal may be unstable against one.", "The values with spin–orbit coupling rest on a further run, with no atom moved and the spins started along c. All the others leave it out.", "The hull is built from a list of measured and predicted phases of these elements, in the same method. Most of those were relaxed by a learned potential and then loosely by DFT, which in a few left the potential's cell as it was.", "In our tests the cohesive energies of 22 transition metals missed by 0.4 eV per atom on average, and a compound carries its elements' errors in proportion.", "The states at the Fermi level are averaged over about 0.1 eV.", "The formation energy is relative to hcp Hf, ω-Ti (lower in r²SCAN than its usual form) and diamond Si.", "r²SCAN can give a metal moments that are too large, or that the real one lacks, and can choose the wrong order."], "caution": "Some of these results are doubtful; see the notes after them.", "structure": {"origin_choice": 2, "cell": {"a": 3.764, "c": 7.283}, "sites": [["Hf", "2c", 0.25, 0.25, 0.3599], ["Ti", "2a", 0.75, 0.25, 0], ["Si", "2c", 0.25, 0.25, 0.7397]], "relaxed_in": "r²SCAN", "before_relaxation": {"source": "a calculated one from the Open Quantum Materials Database", "space_group": "P4/nmm", "origin_choice": 2, "cell": {"a": 3.76, "c": 7.288}, "sites": [["Hf", "2c", 0.25, 0.25, 0.3589], ["Ti", "2a", 0.75, 0.25, 0], ["Si", "2c", 0.25, 0.25, 0.7398]]}}, "values": {"formation_energy_eV_per_atom": -0.782, "energy_above_hull_meV_per_atom": 15, "cohesive_energy_eV_per_atom": 6.02, "band_gap_eV": 0.0, "states_at_fermi_level_per_eV_per_atom": 0.45, "unenhanced_sommerfeld_coefficient_mJ_per_K2_per_mol_of_atoms": 1.07, "density_g_per_cm3": 8.19, "volume_Å3_per_atom": 17.2, "magnetic_order": "antiferromagnetic", "kind_of_order_is_decided_in_this_method": true, "net_moment_μB_per_formula_unit": 0.0, "formation_energy_with_spin_orbit_eV_per_atom": -0.783, "band_gap_with_spin_orbit_eV": 0.0, "states_at_fermi_level_with_spin_orbit_per_eV_per_atom": 0.46, "dimensions_of_bonding": 3, "is_polar": false, "nearest_neighbours_Å": {"Ti–Ti": 2.66, "Ti–Si": 2.67, "Hf–Si": 2.76}, "neighbours": {"Hf": "5 Si (4 at 2.76 and 1 at 2.77 Å), 4 Ti at 3.23 Å and 4 Hf at 3.35 Å", "Ti": "4 Ti at 2.66 Å, 4 Si at 2.67 Å and 4 Hf at 3.23 Å [distorted cuboctahedron]", "Si": "4 Ti at 2.67 Å and 5 Hf (4 at 2.76 and 1 at 2.77 Å)"}, "shortest_distances_of_other_pairs_Å": {"Si–Si": 3.76}, "lowest_mixture_of_other_formulas": [{"formula": "Hf3Ti2Si3", "space_group": "P6_3/mcm", "share_of_atoms": 0.889, "formation_energy_eV_per_atom": -0.866, "structure_is_from": "our own calculations"}, {"formula": "Ti", "share_of_atoms": 0.111}], "energy_above_that_mixture_meV_per_atom": -12}, "notes_on_the_results": {"notes": ["The crystal lies 15 meV per atom above another structure of this formula, one from OQMD in space group P-62m. That structure has a formation energy of −0.798 eV per atom and 17.1 Å³ per atom, and is listed with 9 atoms in its primitive cell. On its own mesh of k-points, that structure's gap is zero in r²SCAN.", "In its magnetic order, a distortion strains the crystal by up to 0.4% and shifts atoms by up to 0.01 Å, which is averaged out in the structure that is given."]}, "run_times": {"relaxation_and_ground_state": ["The learned potential PET-MAD, first guess at the structure, which DFT may not use (6 atoms): 11 s on 4 vCPUs (AMD EPYC).", "r²SCAN single point, 11 runs: from 8 s (6 atoms, 100 k-points, spin-polarised) to 56 s (12 atoms, 150 k-points, spin-polarised, light settings) on 4 vCPUs (Intel Xeon), summing to 4.5 min.", "r²SCAN single point, 6 runs (spin-polarised): from 9 s (12 atoms, 192 k-points, light settings) to 2.0 min (24 atoms, 256 k-points) on 16 vCPUs, summing to 4.5 min.", "r²SCAN relaxation, 2 runs (spin-polarised): 14 s (6 atoms, 384 k-points, 6 steps) and 92 s (24 atoms, 96 k-points, 5 steps) on 16 vCPUs (Intel Xeon).", "r²SCAN single point, 2 runs (spin-polarised, light settings): 54 s (12 atoms, 196 k-points) and 69 s (6 atoms, 294 k-points) on 4 vCPUs (Intel Xeon).", "r²SCAN single point with band energies (24 atoms, 256 k-points, bands at 129 k-points, spin-polarised): 71 s on 16 vCPUs (AMD EPYC).", "r²SCAN single point with density of states (24 atoms, 64 k-points, 512-point k-mesh for the density of states, spin-polarised): 1.7 min on 16 vCPUs (Intel Xeon).", "r²SCAN+SOC single point with density of states (24 atoms, 64 k-points, 512-point k-mesh for the density of states): 7.8 min on 16 vCPUs (Intel Xeon).", "Together these used 5.0 vCPU-hours."]}}